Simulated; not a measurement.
{"property": "core-level binding energies and their shifts (XPS)", "surface": "hydroxylated monoclinic HfO₂(001), with 7.6 bridging OH per nm²", "species": "What this step leaves on the surface.", "step": "First ligand exchange, on hydroxylated monoclinic HfO₂(001), with 7.6 bridging OH per nm²: AlCl₃ monomer binds at O–H and loses Cl as HCl", "equation": "O–H* + AlCl₃ → O–AlCl₂* + HCl", "notation": "A star marks what is bound to the surface. AlCl₃ arrives as a monomer. Such compounds can form dimers or chains, and the energies leave out what it takes to part those.", "molecules": ["AlCl₃, aluminium trichloride", "HCl, hydrogen chloride"], "structure_from": "r²SCAN+rVV10 in our DFT code relaxed it, after a search with a learned potential. In that functional the step's energy is -2.45 eV, where a negative one is downhill. That doesn't show that the step occurs, and the product may have lower forms.", "series": ["Core levels after a step on several surfaces: AlCl₃ monomer binds at X–H and loses Cl as HCl, changing the surface", "Core levels after a step on hydroxylated monoclinic HfO₂(001), with 7.6 bridging OH per nm²: MCl₃ binds at O–H and loses Cl as HCl, changing the central atom M", "Core levels after a step on hydroxylated monoclinic HfO₂(001), with 7.6 bridging OH per nm²: AlL₃ binds at O–H and loses L as HL, changing the ligand L", "Core levels after a step on hydroxylated monoclinic HfO₂(001), with 7.6 bridging OH per nm²: AlCl₃ monomer loses one Cl after another, the first as it arrives from the gas, changing the number of ligands already lost"], "slab": "The slab was cut from the bulk crystal, with 4 trilayers, of which the lowest is held. Water was split on it, at places that were sought with the learned potential PET-MAD and ranked in r²SCAN+rVV10. Its back has the same ending, which is held too. Here its cell has 72 O, 32 Hf, 15 H, Al and 2 Cl in all, on 1.06 nm², which makes 0.95 of the added species per nm².", "definition": "A binding energy is the energy that takes one electron out of that atom's core shell, with the other electrons relaxed and the nuclei held, as in the main line of an X-ray photoelectron spectrum (XPS). It counts from the clean face's vacuum level, with the substrate's own lines held where they are on the clean face, as spectra are aligned in practice. A measured spectrum counts from the sample's Fermi level, and so lies several eV lower, so it's the distances between the lines here, the substrate's included, that compare with one. A shift is this line less the other, so that a positive one is a higher binding energy. Its initial-state part is the change in the depth of the shell's Kohn–Sham level without a hole, and its final-state part is the rest, which is negative where the hole is better screened. Satellites, multiplets and vibrations are left out.", "method": "Plane-wave PAW DFT in VASP 6.6.1, in r²SCAN, HSE06 and PBEsol, all on that one structure, with a cutoff of 450 eV, real-space projectors, Gaussian smearing of 0.05 eV, the Γ point, and the Coulomb kernel cut off across the vacuum. The PAW files are O, Hf_sv_GW, H, Al_GW and Cl_GW. Each energy is the difference of two self-consistent total energies, with and without the hole (ΔSCF). The hole is spherical and has no spin, and the rest of the core is frozen. The runs have no spin. The electron leaves the slab. Our own classical correction turns the thin slab, with a hole in every cell, into a thick solid with one hole. It treats the hole as a charge in a layered dielectric (after Komsa and Pasquarello, Phys. Rev. Lett. 110, 095505, 2013), whose permittivity is the slab's own answer to a field in r²SCAN. With a hole the bands' fillings are held, with few or no empty bands, so VASP's warnings of too few bands and of their order are expected. The energy is minimised until a step gains under 3 meV, or for at most 16 steps (twice, if those still gain over 30), in PBEsol from the ground state's orbitals, and then in each other functional from the last one's. That aims at the state which grows out of the ground state, though where the hole pulls an empty level down, electrons can drift into it. Charges are Bader's, from critic2, and count the hole's own. They're only a rough guide to a shift, since a hole makes its atom's basin swell, and the border between two atoms of one element moves easily. So a species' gain of Bader electrons overstates what the hole draws from the slab, most of all where its atom is bonded to the surface. A bond here is a distance within about 0.4 Å of the sum of two covalent radii. For H that is 0.3 Å, so a line's fragment may be named without an H that bridges to the surface.", "scale": "The calculation gives only differences, so each functional is made to match one measured line of each element, which no shift depends on: Al 2p3/2 at 72.7 eV from the Fermi level in aluminium (as given by Preobrajenski et al., 2021), with HSE06 made to match r²SCAN on AlCl3 gas instead; Cl 2p3/2 at 207.39 eV in HCl gas (as given by Beach, 1985); O 1s at 539.9 eV in H2O gas (as given by Ozaki et al., 2016); Hf 4f7/2 at 14.2 eV from the Fermi level in hafnium (as given by the X-Ray Data Booklet), with HSE06 made to match r²SCAN on HfCl4 gas instead. ", "known_errors": "Our lab check was on OH, water and small molecules on oxides, half of them on TiO₂. r²SCAN missed 14 measured shifts between two lines of one element in one sample by 0.30 eV on average, or 11% of their mean size (HSE06 by 0.31 eV and PBEsol by 0.29 eV), and by 1.1 at most, and had the right sign in 14 of the 14 of 0.2 eV or more. It missed 4 distances between lines of unlike elements by 0.34 eV on average, or 0.16% (HSE06 by 0.26 eV and PBEsol by 0.53 eV), and by 0.5 at most. That met our own marks. It had no case like this one, with such a species on this sort of substrate, so these values' errors may be larger. A transition metal's own line in a compound is less sure: r²SCAN missed 6 measured shifts of Ti, Cr, Fe and Co between gases by 0.45 eV on average, or 18% (HSE06 by 0.30 eV). The scale of Al and Hf is set in a metallic crystal, and carries over to other materials less well. On such scales r²SCAN's binding energies of gases were off from measurements by -0.1 to +0.1 eV for Sn, -1.2 to -0.3 eV for Ti, -1.1 to -0.3 eV for Cr, +0.3 to +0.4 eV for Fe and +0.2 to +0.9 eV for Co (at most 0.3%), and no other element was tested. A distance between such a line and another element's has that error too, and shifts between like compounds should be surer. On the molecules by which we chose the PAW files, r²SCAN's shifts differed on average from those of all-electron PySCF, whose whole core relaxes, by 0.15 eV for Al (6%; 6 molecules; 0.09 eV in the final-state part alone), 0.09 eV for Cl (3%; 7 molecules; 0.03 eV in the final-state part alone), 0.03 eV for O (2%; 8 molecules; 0.05 eV in the final-state part alone) and 0.04 eV for Hf (2%; 3 molecules; 0.25 eV in the final-state part alone). In tests on a few insulators and semiconductors, a line moved by 0.03 eV on average and 0.16 at most with the holes twice as far apart, at the same coverage (21 holes, in PBEsol); by 0.03 eV on average and 0.10 at most with a thicker slab (9 holes, in PBEsol); by 0.01 eV on average and 0.08 at most with a finer k-mesh (15 holes, in PBEsol); by 0.03 eV on average and 0.13 at most with a cutoff of 600 eV and exact projectors (9 holes, in r²SCAN). Between our thin slabs of one compound, the distance of the substrate's own lines from each other varies by up to about 0.4 eV (0.7 in SrTiO₃). No shift of a surface species from a free molecule was checked against measurements, and such a one also has the error of the face's vacuum level. The lines are for this coverage, and include the field of the species in the other cells. In three PBEsol tests outside metals, a quarter of the coverage moved a line by 0.14 to 0.37 eV, or 14 to 27% of the species' change to the vacuum level. A line also depends on its structure: bonds 0.02 Å shorter moved one molecule's Hf 4f by 0.22 eV.", "substrate": {"about": "Its own lines are of a hole on one atom near the clean slab's middle, which is only 5 Å under its outermost atoms, moved by their initial-state shifts to the mean of that element's atoms there.", "binding_energy_eV": {"Hf 4f7/2": {"r²SCAN": 21.39, "HSE06": 21.39, "PBEsol": 21.0}, "O 1s": {"r²SCAN": 535.3, "HSE06": 535.31, "PBEsol": 535.4}}, "standard_deviation_of_those_atoms'_levels_in_r²SCAN_eV": {"Hf": 0.03, "O": 0.16}, "electronic_permittivity_in_the_slab's_middle_in_r²SCAN": 4.3, "change_of_the_vacuum_level_from_the_clean_face's_in_r²SCAN_eV": 0.86}, "lines": [{"line": "Al 2p3/2", "atom": "Al1", "which_is": "Al in AlCl2, bonded to 2 Cl, and to 3 O of the surface", "atoms_like_it_with_itself": 1, "bond_lengths_ang": {"Cl": [2.14, 2.3], "surface O": [1.8, 1.81, 1.94]}, "height_over_the_clean_face's_outermost_heavy_atom_ang": 0.7, "binding_energy_eV": {"r²SCAN": 79.33, "HSE06": 79.3, "PBEsol": 79.07}, "shifts": [{"from": "free AlCl3's Al bonded to 3 Cl", "eV": {"r²SCAN": -3.31, "HSE06": -3.33, "PBEsol": -3.33}, "initial-state_part_in_r²SCAN_eV": -2.01, "final-state_part_in_r²SCAN_eV": -1.3}], "in_r²SCAN": {"bader_charge_without_and_with_the_hole_e": [2.46, 2.78], "species'_gain_of_bader_electrons_with_the_hole": 0.34, "correction_for_the_hole's_images_already_included_eV": 3.28}}, {"line": "Cl 2p3/2", "atom": "Cl2", "which_is": "Cl in AlCl2, bonded to Al, and to Hf of the surface", "atoms_like_it_with_itself": 1, "bond_lengths_ang": {"Al": [2.3], "surface Hf": [2.69]}, "hydrogen_bonds": ["accepted from O, 2.42 Å from the H"], "height_over_the_clean_face's_outermost_heavy_atom_ang": 1.2, "binding_energy_eV": {"r²SCAN": 203.78, "HSE06": 203.78, "PBEsol": 203.8}, "shifts": [{"from": "free AlCl3's Cl bonded to Al", "eV": {"r²SCAN": -2.65, "HSE06": -2.65, "PBEsol": -2.64}, "initial-state_part_in_r²SCAN_eV": -1.11, "final-state_part_in_r²SCAN_eV": -1.54}], "in_r²SCAN": {"bader_charge_without_and_with_the_hole_e": [-0.77, -0.01], "species'_gain_of_bader_electrons_with_the_hole": 0.2, "correction_for_the_hole's_images_already_included_eV": 3.3}}, {"line": "Cl 2p3/2", "atom": "Cl3", "which_is": "Cl in AlCl2, bonded to Al", "atoms_like_it_with_itself": 1, "bond_lengths_ang": {"Al": [2.14]}, "height_over_the_clean_face's_outermost_heavy_atom_ang": 2.7, "binding_energy_eV": {"r²SCAN": 203.53, "HSE06": 203.54, "PBEsol": 203.55}, "shifts": [{"from": "free AlCl3's Cl bonded to Al", "eV": {"r²SCAN": -2.9, "HSE06": -2.89, "PBEsol": -2.89}, "initial-state_part_in_r²SCAN_eV": -1.84, "final-state_part_in_r²SCAN_eV": -1.06}], "in_r²SCAN": {"bader_charge_without_and_with_the_hole_e": [-0.82, 0.03], "species'_gain_of_bader_electrons_with_the_hole": 0.14, "correction_for_the_hole's_images_already_included_eV": 3.61}}, {"line": "O 1s", "atom": "O4", "which_is": "surface O bonded to H and 2 Hf, and to Al of the species", "atoms_like_it_with_itself": 1, "bond_lengths_ang": {"H": [0.96], "Hf": [2.18, 2.32], "species Al": [1.94]}, "height_over_the_clean_face's_outermost_heavy_atom_ang": 0.1, "binding_energy_eV": {"r²SCAN": 537.42, "HSE06": 537.44, "PBEsol": 537.41}, "shifts": [{"from": "the substrate's own line", "eV": {"r²SCAN": 2.12, "HSE06": 2.13, "PBEsol": 2.01}, "initial-state_part_in_r²SCAN_eV": 0.92, "final-state_part_in_r²SCAN_eV": 1.2}], "in_r²SCAN": {"bader_charge_without_and_with_the_hole_e": [-1.41, -0.88], "correction_for_the_hole's_images_already_included_eV": 3.16}}, {"line": "Hf 4f7/2", "atom": "Hf5", "which_is": "surface Hf bonded to 6 O, and to Cl of the species", "atoms_like_it_with_itself": 1, "bond_lengths_ang": {"O": [1.99, 2.08, 2.12, 2.13, 2.19, 2.32], "species Cl": [2.69]}, "height_over_the_clean_face's_outermost_heavy_atom_ang": -1.1, "binding_energy_eV": {"r²SCAN": 21.41, "HSE06": 21.4, "PBEsol": 21.02}, "shifts": [{"from": "the substrate's own line", "eV": {"r²SCAN": 0.02, "HSE06": 0.02, "PBEsol": 0.02}, "initial-state_part_in_r²SCAN_eV": -0.14, "final-state_part_in_r²SCAN_eV": 0.16}], "in_r²SCAN": {"bader_charge_without_and_with_the_hole_e": [2.63, 2.76], "correction_for_the_hole's_images_already_included_eV": 3.01}}, {"line": "O 1s", "atom": "O6", "which_is": "surface O bonded to 2 Hf, and to Al of the species", "atoms_like_it_with_itself": 1, "bond_lengths_ang": {"Hf": [2.08, 2.19], "species Al": [1.8]}, "height_over_the_clean_face's_outermost_heavy_atom_ang": -0.6, "binding_energy_eV": {"r²SCAN": 535.3, "HSE06": 535.3, "PBEsol": 535.38}, "shifts": [{"from": "the substrate's own line", "eV": {"r²SCAN": 0.0, "HSE06": -0.01, "PBEsol": -0.02}, "initial-state_part_in_r²SCAN_eV": -0.38, "final-state_part_in_r²SCAN_eV": 0.38}], "in_r²SCAN": {"bader_charge_without_and_with_the_hole_e": [-1.45, -0.85], "correction_for_the_hole's_images_already_included_eV": 3.07}}, {"line": "O 1s", "atom": "O7", "which_is": "surface O bonded to 2 Hf, and to Al of the species", "atoms_like_it_with_itself": 1, "bond_lengths_ang": {"Hf": [2.04, 2.15], "species Al": [1.81]}, "height_over_the_clean_face's_outermost_heavy_atom_ang": -0.2, "binding_energy_eV": {"r²SCAN": 535.77, "HSE06": 535.79, "PBEsol": 535.85}, "shifts": [{"from": "the substrate's own line", "eV": {"r²SCAN": 0.47, "HSE06": 0.48, "PBEsol": 0.44}, "initial-state_part_in_r²SCAN_eV": 0.03, "final-state_part_in_r²SCAN_eV": 0.44}], "in_r²SCAN": {"bader_charge_without_and_with_the_hole_e": [-1.42, -0.84], "correction_for_the_hole's_images_already_included_eV": 3.08}}], "agreement_of_the_functionals": {"shifts_whose_sign_they_agree_on": 5, "shifts_whose_sign_they_disagree_on": 0, "other_shifts_within_0.1_eV_of_zero_in_one_or_more": 2, "their_mean_span": "0.03 eV, or 2% of the shifts' mean size"}, "clean_face's_top_atoms'_binding_energies_in_r²SCAN_eV": ["O bonded to H and 2 Hf, 0.0 Å deep: 536.45", "Hf bonded to 6 O, 1.2 Å deep: 21.38", "Hf bonded to 7 O, 1.5 Å deep: 21.54", "O bonded to 2 Hf, 0.3 Å deep: 534.67", "O bonded to 3 Hf, 1.7 Å deep: 535.20", "O bonded to 4 Hf, 2.8 Å deep: 535.68", "O bonded to H and 2 Hf, 0.7 Å deep: 536.60"], "structure": {"about": "In Å, with z along the outward normal. The atoms with lines are numbered, and the rest of the species and the slab's nearest atoms follow.", "cell_ang": [[10.179, 0.0, 0.0], [0.0, 10.368, 0.0], [0.0, 0.0, 24.0]], "atoms": ["Al1 0.00 0.00 0.00", "Cl2 -1.81 1.33 0.53", "Cl3 0.39 -0.57 2.03", "O4 1.42 -1.17 -0.63", "Hf5 -2.78 0.29 -1.75", "O6 -0.97 -0.84 -1.27", "O7 0.92 1.27 -0.91", "H 1.86 -1.76 0.00", "O -4.36 1.27 -1.05", "Hf 2.35 0.27 -1.97", "O -1.52 1.76 -2.50", "Hf 0.15 -2.36 -2.16", "O -3.36 -1.15 -3.20", "O -3.68 -1.31 -0.66", "Hf 0.18 2.84 -2.19", "O -3.83 1.37 -3.52", "H -3.10 3.24 -0.19", "H 1.89 3.34 -0.09", "O 1.23 1.35 -3.51", "O 1.71 -1.18 -3.23", "O 0.97 -3.77 -0.97", "O 1.44 3.87 -0.75", "H -3.23 -1.89 -0.05", "H 4.73 -0.04 -1.04", "O 4.09 -0.71 -1.40", "O -0.61 -1.60 -4.06", "O -1.54 -3.42 -2.47", "O 3.49 1.85 -2.45", "Hf -4.89 2.82 -2.17", "O -3.62 3.84 -0.75", "Hf -4.85 -2.36 -2.14"]}, "run_times": ["the ground state of a slab in VASP, in PBEsol and then r²SCAN and then HSE06, with its answer to a field (122 atoms): 2,785 s on 16 vCPUs (AMD EPYC).", "a core hole of a slab in VASP, in PBEsol and then r²SCAN and then HSE06, 7 runs (122 atoms): 1,164 to 2,015 s each on 16 vCPUs (AMD EPYC)."]}